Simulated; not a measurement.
{"formula": "MgAg2Ga", "space_group": "P6_3/mmc", "property": "orbital make-up of the electronic states", "method": {"name": "r²SCAN, with Löwdin's projections of the states", "program": "our DFT code", "known_error": "In our tests on 61 crystals, our DFT code and VASP agreed within 0.05 eV on a centre and 1 point on a share nine times in ten, but another choice of orbitals often changes a share by 10 to 60% of itself, and typically moves a centre by 0.1 eV, or by 0.3 for an early metal's d and 0.7 for a metal's p."}, "notes": ["Our DFT code projects the states on free atoms' orbitals, made orthogonal by Löwdin's method, and our own script averages over energy, so counts and shares are approximate.", "A shell's centre is the mean energy of the middle 80% of its filled states, over all its element's atoms, and its marks are the means around their 10% and 90% points. Its count includes its share of the bonds, so a formally empty shell has one too.", "Energies are from the Fermi level, and states are counted down to −12 eV, or −17 for Ga 4s and Ga 4p. A shell may have gaps between its marks, so its centre is a mean and needn't be a level. Weight in a distant band can pull a mark far out, and the centre too.", "Densities of states are of both spins, and are converged to about 5%, except beside narrow peaks and in dips. Those at the Fermi level are averaged over about 0.1 eV, so beside a steep edge they take in its tail.", "The rest of the states lies in shells that aren't named, such as most elements' outer s, or in no orbital, as between the atoms. Most metals' empty p shells aren't projected on, so their neighbours' counts and shares take in part of that weight."], "values": {"filled_shells": {"Ag 4d": {"electrons_per_atom": 9.8, "centre_eV": -5.43, "lower_mark_eV": -6.3, "upper_mark_eV": -4.3}, "Ga 4s": {"electrons_per_atom": 1.5, "centre_eV": -6.37, "lower_mark_eV": -8.6, "upper_mark_eV": -1.6}, "Ga 4p": {"electrons_per_atom": 2.8, "centre_eV": -2.97, "lower_mark_eV": -6.4, "upper_mark_eV": -0.5}}, "states_at_the_fermi_level_per_eV_per_atom": 0.25, "mean_states_per_eV_per_atom_in_ranges_from_the_fermi_level": {"−1.5 to 0 eV": 0.34, "−0.3 to 0 eV": 0.28, "0 to 0.3 eV": 0.23, "0 to 1.5 eV": 0.22}, "shares_at_the_fermi_level_percent": {"Ga 4p": 52, "Ag 4d": 9, "Ga 4s": 6, "the rest": 32}, "states_at_the_fermi_level_per_eV_per_atom_of_its_element": {"Ag 4d": 0.044, "Ga 4s": 0.063, "Ga 4p": 0.52}}, "structure": {"cell": {"a": 4.442, "c": 8.564}, "sites": [["Mg", "2c", "1/3", "2/3", 0.25], ["Ag", "4f", "1/3", "2/3", 0.5866], ["Ga", "2a", 0, 0, 0]], "relaxed_in": "r²SCAN", "starting_structure": "a calculated one from the Open Quantum Materials Database"}, "ground_state": {"method": "r²SCAN", "program": "our DFT code", "energy_above_hull_meV_per_atom": 9, "magnetic_order": "none"}, "notes_on_the_results": {"notes": ["Within 1.5 eV of the Fermi level the density of states, per eV and atom and averaged over about 0.1 eV, is highest (0.37) at −0.75 eV. Within 1.5 eV of the Fermi level it is lowest (0.17) at +0.80 eV."]}, "run_times": {"this_property": ["Our DFT code, r²SCAN single point with density of states (8 atoms, 324 k-points, 2,312-point k-mesh for the density of states): 44 s on 4 vCPUs (Intel Xeon)."]}}